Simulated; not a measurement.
{"formula": "KNaThF6", "space_group": "P-3", "property": "Seebeck coefficient against doping and temperature", "of": {"carriers": "holes"}, "method": {"name": "Boltzmann equation at a constant relaxation time, on HSE06's bands with spin–orbit coupling, as our own script fitted them to its levels and r²SCAN's", "program": "The DFT code and BoltzTraP2 26.3.1", "known_error": "In our only tests with gaps over 1 eV in r²SCAN, on three oxides and TiCoSb, whose gaps reach 2.2 eV, it fell short of all 14 measured coefficients, typically by a third."}, "notes": ["BoltzTraP2 interpolated the bands from 33 k-points that symmetry leaves distinct, and misses further points near the edges by about 1 meV.", "Each mass is that of one parabolic band with as many holes and the same conductivity or Seebeck coefficient.", "The values without an axis are for grains of all orientations side by side.", "While one sign of carrier conducts, the coefficient depends on how the relaxation time changes with energy, and not on its length. The second set of values has scattering in proportion to the density of states, which in doped crystals missed measurements by more, nearly always falling short, and sometimes had the wrong sign.", "Doping only moves the Fermi level in the static crystal's bands, which is crude at 10²¹ per cm³. Phonon drag and polarons are left out, and whether the crystal can be so doped or so heated isn't calculated.", "The remaining notes are on the crystal's structure and ground state.", "The gap of a halide in r²SCAN is typically 25 to 35% too narrow, by our tests.", "With spin–orbit coupling a gap in r²SCAN is usually too narrow, so it needn't be nearer the real one than the gap without."], "caution": "Some of these results are doubtful; see the notes after them.", "values": {"net_doping_per_cm3": [1e+18, 1e+19, 1e+20, 1e+21], "seebeck_coefficient_microvolt_per_K": {"300 K": [818, 620, 422, 224], "600 K": [851, 653, 454, 254], "900 K": [869, 671, 472, 272]}, "seebeck_coefficient_with_scattering_by_density_of_states_microvolt_per_K": {"300 K": [813, 615, 417, 227], "600 K": [856, 658, 459, 259], "900 K": [876, 677, 479, 279]}, "seebeck_coefficient_by_axis_microvolt_per_K": {"a": {"300 K": [814, 616, 418, 221], "600 K": [857, 659, 460, 260], "900 K": [880, 682, 483, 284]}, "c": {"300 K": [824, 625, 427, 228], "600 K": [843, 645, 446, 244], "900 K": [853, 655, 456, 255]}}, "conductivity_over_relaxation_time_1e18_per_ohm_m_s": {"300 K": [0.0011, 0.011, 0.11, 1.1], "600 K": [0.00082, 0.0082, 0.082, 0.79], "900 K": [0.00065, 0.0065, 0.065, 0.63]}, "conductivity_over_relaxation_time_by_axis_1e18_per_ohm_m_s": {"a": {"300 K": [0.00097, 0.0097, 0.097, 0.9], "600 K": [0.00072, 0.0072, 0.071, 0.69], "900 K": [0.00059, 0.0059, 0.059, 0.57]}, "c": {"300 K": [0.0014, 0.014, 0.14, 1.4], "600 K": [0.001, 0.01, 0.1, 1.0], "900 K": [0.00078, 0.0078, 0.078, 0.75]}}, "fermi_level_below_the_valence_band_top_eV": {"300 K": [-0.2, -0.14, -0.08, -0.01], "600 K": [-0.44, -0.32, -0.2, -0.07], "900 K": [-0.68, -0.5, -0.32, -0.14]}, "conductivity_mass_in_electron_masses": {"300 K": [25, 25, 25, 27], "600 K": [34, 34, 34, 36], "900 K": [43, 43, 43, 45]}, "seebeck_mass_in_electron_masses": {"300 K": [12, 12, 12, 12], "600 K": [8.0, 8.0, 7.9, 7.5], "900 K": [6.1, 6.1, 6.1, 5.8]}, "highest_power_factor_over_relaxation_time_1e10_W_per_m_K2_s": {"300 K": 5.3, "600 K": 5.1, "900 K": 4.7}, "doping_at_that_power_factor_per_cm3": {"300 K": 1e+21, "600 K": 1e+21, "900 K": 1e+21}, "seebeck_coefficient_at_that_power_factor_microvolt_per_K": {"300 K": 224, "600 K": 254, "900 K": 272}, "gap_of_these_bands_eV": 9.16}, "structure": {"cell": {"a": 6.288, "c": 7.864}, "sites": [["K", "2d", "1/3", "2/3", 0.1096], ["Na", "2c", 0, 0, 0.2657], ["Th", "2d", "1/3", "2/3", 0.6234], ["F", "6g", 0.0774, 0.3875, 0.4011], ["F", "6g", 0.1052, 0.381, 0.8247]], "relaxed_in": "r²SCAN", "starting_structure": "a measured one from the Crystallography Open Database"}, "ground_state": {"method": "r²SCAN", "program": "dft", "energy_above_hull_meV_per_atom": 0, "magnetic_order": "none"}, "notes_on_the_results": {"notes": ["The holes are so heavy that they may hop rather than move in bands, which the calculation assumes.", "The bands are r²SCAN's, corrected by a fit to HSE06's own levels at 33 k-points. Near the edges the fit misses a point that is left out of it by about 18 meV, on average.", "The bands have a gap of 9.16 eV, against a gap of 7.34 eV in r²SCAN with spin–orbit coupling. HSE06 places f bands only roughly, so these results would be unreliable if the narrow f bands of Th lay near a band edge, which this calculation doesn't tell.", "Within 0.3 eV of their top, the valence bands have maxima at a point near k = (0.33, 0.33, 0.42) (2 valleys), at L (one valley, 0.06 eV lower), at Γ (one valley, 0.14 eV lower), at L (3 valleys, 0.20 eV lower) and further off at other points. Here k is in the reciprocal axes of the conventional cell. Valleys with a barrier of under 15 meV between them count as one.", "The highest power factor is sought among the dopings of 10¹⁷ to 10²¹ per cm³ that give the coefficient the carriers' own sign, and leave the Fermi level within 0.5 eV of the gap. At 300, 600 and 900 K it is still rising at one of those limits."]}, "run_times": {"this_property": ["r²SCAN+SOC single point with band energies, 4 runs (18 atoms, 36 k-points): from 7 s (bands at 12 k-points) to 34 s (bands at 30 k-points) on 16 vCPUs, summing to 82 s.", "Gaussian-process model of a hybrid's correction to the bands, 3 runs: 1 to 2 s each on 4 vCPUs (AMD EPYC), summing to 4 s.", "HSE06+SOC single point with band energies, 3 runs (18 atoms, 18 k-points, bands at 9 k-points, light settings): 74 s to 2.9 min each on 16 vCPUs, summing to 6.7 min.", "BoltzTraP2, band interpolation and Boltzmann transport (18 atoms, 33 bands, 33 irreducible k-points): 7 s on 4 vCPUs (AMD EPYC).", "BoltzTraP2, band interpolation and search for valleys (18 atoms, 33 bands, 33 irreducible k-points): 2 s on 4 vCPUs (AMD EPYC).", "Together these used 2.2 vCPU-hours."]}}